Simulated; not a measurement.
{"formula": "Ba2Si5N8", "space_group": "Pmn2_1", "property": "spontaneous polarisation and its reversal", "method": {"name": "r²SCAN, by the Berry phase along a path from a relaxed non-polar structure, at 0 K", "program": "The DFT code, with our own scripts for that structure, the path, the branch and the barrier", "known_error": "No measurement tests this route's polarisation, but those of 22 ferroelectric phases were typically 28% from the measured ones in our tests."}, "notes": ["The polarisation by this route is the change from the reference, a non-polar structure halfway to the reversed crystal, on the one branch that the Berry phase follows over 7 points of a path from there to the crystal, which are interpolated and not relaxed. It is the charge that this route carries, and one that moves other atoms, or turns whole molecules, can give another size or the opposite sign.", "The reference was relaxed with its symmetry held, and is given with its own axes, origin and order of sites.", "The shifts of the crystal's sites run from the reference to the crystal, and are measured from the mean of the N atoms.", "The reference is the top of the path. Another route could be easier.", "The ideal field comes from the path's steepest slope of the energy against the polarisation, with the whole crystal turning over at once. Real crystals switch at far lower fields, by moving the walls between domains, if they don't break down first.", "The remaining notes are on the crystal's structure and ground state.", "The gap in r²SCAN is typically 20 to 30% too narrow, by our tests."], "caution": "Some of these results are doubtful; see the notes after them.", "structure": {"cell": {"a": 5.783, "b": 6.968, "c": 9.387}, "sites": [["Ba", "2a", 0, 0.1201, 0], ["Ba", "2a", 0, 0.1443, 0.3676], ["Si", "2a", 0, 0.5804, 0.9073], ["Si", "2a", 0, 0.6002, 0.4713], ["Si", "2a", 0, 0.9476, 0.6903], ["Si", "4b", 0.2493, 0.6639, 0.1887], ["N", "2a", 0, 0.4236, 0.6032], ["N", "2a", 0, 0.5817, 0.0974], ["N", "2a", 0, 0.8013, 0.8385], ["N", "2a", 0, 0.8243, 0.5327], ["N", "4b", 0.2383, 0.0947, 0.6982], ["N", "4b", 0.2469, 0.5541, 0.3611]], "relaxed_in": "r²SCAN", "starting_structure": "a calculated one from the Materials Project"}, "values": {"spontaneous_polarisation_μC_per_cm2": null, "switching_barrier_upper_bound_meV_per_atom": 270, "polar_well_depth_upper_bound_meV_per_atom": 238, "ideal_switching_field_upper_bound_MV_per_cm": 97.7, "polarisation_by_this_route_μC_per_cm2": 74.6, "its_components_along_the_axes_μC_per_cm2": {"c": 74.6}, "quanta_between_branches_μC_per_cm2": {"c": 39.8}, "shifts_along_the_polarisation_Å": {"Ba1": 0.28, "Ba2": 0.37, "Si1": 0.71, "Si2": 0.04, "Si3": 0.39, "Si4": 0.37, "N1": -0.43, "N2": -0.48, "N3": 0.4, "N4": 0.29, "N5": 0.46, "N6": -0.35}, "reference_band_gap_eV": 2.79, "reference_energy_above_the_crystal_meV_per_atom": 270, "reference_structure": {"space_group": "Pmmn", "origin_choice": 2, "cell": {"a": 5.813, "b": 9.939, "c": 6.837}, "sites": [["Ba", "4e", 0.25, 0.5709, 0.3544], ["Si", "2a", 0.25, 0.25, 0.5395], ["Si", "4e", 0.25, 0.0677, 0.9104], ["Si", "4f", 0.5138, 0.25, 0.155], ["N", "2a", 0.25, 0.25, 0.0284], ["N", "2b", 0.25, 0.75, 0.9763], ["N", "4c", 0, 0, 0], ["N", "4e", 0.25, 0.1032, 0.6714], ["N", "4f", 0.0081, 0.25, 0.3939]]}}, "ground_state": {"method": "r²SCAN", "program": "dft", "energy_above_hull_meV_per_atom": 0, "magnetic_order": "none"}, "notes_on_the_results": {"notes": ["The polarisation is given as this route's and not as the crystal's, since the route breaks covalent bonds of N and Si, and so doesn't show that a field could reverse the crystal.", "The path has a gap at every point that was calculated.", "Another reference, in space group P2/c, lies 238 meV per atom above the crystal, so the polar well is at most that deep. Its unrelaxed path's barrier is 375 meV per atom. By that route the polarisation would be 44.7 μC/cm² along −c, since other atoms end in other places, and so more or less charge is carried across the crystal.", "Of three possible references that were found, DFT was given only the two that a learned potential, PET-OMat, chose after relaxing each itself. No value here is the potential's."]}, "run_times": {"this_property": ["The learned potential PET-OMat, screening of polarisation-switching paths (30 atoms, 3 paths): 31 s on 4 vCPUs (AMD EPYC).", "r²SCAN relaxation, 3 runs (30 atoms, 24 k-points): from 18 s (2 steps) to 2.0 min (21 steps) on 16 vCPUs, summing to 3.0 min.", "r²SCAN single point, 2 runs (30 atoms): 6 s (108 k-points) and 8 s (90 k-points) on 16 vCPUs (AMD EPYC).", "r²SCAN single point with band energies, 5 runs (30 atoms, 24 k-points): from 7 s (bands at 11 k-points) to 15 s (bands at 74 k-points) on 16 vCPUs, summing to 51 s.", "r²SCAN single point with band energies (30 atoms, 24 k-points, bands at 4 k-points): 11 s on 4 vCPUs (Intel Xeon).", "r²SCAN single point with Berry-phase polarisation, 12 runs (30 atoms, 60 k-points): 33 s to 1.8 min each on 16 vCPUs, summing to 12 min.", "r²SCAN single point with Berry-phase polarisation, 7 runs (30 atoms, 60 k-points): 88 s to 2.0 min each on 4 vCPUs (Intel Xeon), summing to 13 min.", "Together these used 5.2 vCPU-hours."]}}